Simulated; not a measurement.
{"formula": "Ca2IrPt3Ga4", "space_group": "P-4m2", "property": "electric field gradients and quadrupole couplings", "method": {"name": "r²SCAN", "program": "dft", "known_error": "These runs use's own PAW data, which differ from the ground state's."}, "notes": ["The gradients are for atoms at rest. Vzz is the tensor's principal value of largest size. A coupling is the size of eQVzz/h, for the isotope's tabulated quadrupole moment Q (Stone, IAEA, INDC(NDS)-0833, 2021). A site's number counts its element's sites in the structure's order.", "Spin–orbit coupling is left out, which can move the gradients at and beside Ir and Pt. In our tests it moved some heavy elements' by next to nothing, and Bi's in Bi₂Se₃ by over half."], "caution": "Some of these results are doubtful; see the notes after them.", "values": {"sites": {"Ca": {"Vzz_1e21_V_per_m2": 0.72, "asymmetry": 0.58, "isotope": "43Ca", "quadrupole_coupling_size_MHz": 0.714, "highest_NQR_line_MHz": 0.148}, "Ir": {"Vzz_1e21_V_per_m2": 16.6, "asymmetry": 0.0, "Vzz_axis": "along c", "isotope": "191Ir", "quadrupole_coupling_size_MHz": 328, "highest_NQR_line_MHz": 164}, "Pt1": {"Vzz_1e21_V_per_m2": 25.3, "asymmetry": 0.0}, "Pt2": {"Vzz_1e21_V_per_m2": -11.1, "asymmetry": 0.01}, "Ga1": {"Vzz_1e21_V_per_m2": -1.31, "asymmetry": 0.0, "isotope": "69Ga", "quadrupole_coupling_size_MHz": 5.43, "highest_NQR_line_MHz": 2.71}, "Ga2": {"Vzz_1e21_V_per_m2": -1.72, "asymmetry": 0.0, "isotope": "69Ga", "quadrupole_coupling_size_MHz": 7.12, "highest_NQR_line_MHz": 3.56}, "Ga3": {"Vzz_1e21_V_per_m2": -3.74, "asymmetry": 0.99, "isotope": "69Ga", "quadrupole_coupling_size_MHz": 15.5, "highest_NQR_line_MHz": 8.93}}}, "structure": {"cell": {"a": 4.212, "c": 10.437}, "sites": [["Ca", "2g", 0, 0.5, 0.2415], ["Ir", "1a", 0, 0, 0], ["Pt", "1b", 0.5, 0.5, 0], ["Pt", "2g", 0, 0.5, 0.6345], ["Ga", "1c", 0.5, 0.5, 0.5], ["Ga", "1d", 0, 0, 0.5], ["Ga", "2g", 0, 0.5, 0.8722]], "relaxed_in": "r²SCAN", "starting_structure": "a calculated one from the Alexandria database"}, "ground_state": {"method": "r²SCAN", "program": "dft", "energy_above_hull_meV_per_atom": 0, "magnetic_order": "none"}, "notes_on_the_results": {"notes": ["By Löwdin's projections in the DFT code, Ir's d orbitals hold 8.16 electrons, and dxy + dx²−y² − (dxz + dyz)/2 − dz² is −0.19, with z along the axis of Vzz. These counts move charge from anions to cations, so they compare only between sites with like neighbours, and to about 0.03 electron. A positive imbalance makes Vzz more positive, but uneven p orbitals, which aren't counted, often outweigh it.", "The gradient at Pt1 and Pt2 is what is left of large parts that cancel.", "The gradient at Ir is less sure than the known error says.", "At Ca, Pt1, Pt2, Ga1, Ga2 and Ga3, a coarser mesh of k-points may change the gradient by up to a quarter, or by 0.04 × 10²¹ V/m² where it is small.", "We haven't compared a gradient at Pt1 and Pt2 with measurement, so the known error doesn't cover it.", "Where the asymmetry is near 1, Vzz's sign and axis say little."]}, "run_times": {"this_property": ["r²SCAN single point with electric field gradients (10 atoms, 2,250 k-points): 3.1 min on 4 vCPUs (Intel Xeon).", "r²SCAN single point with electric field gradients on a coarser k-mesh as a check (10 atoms, 968 k-points): 29 s on 4 vCPUs (Intel Xeon).", "r²SCAN single point (10 atoms, 486 k-points): 42 s on 4 vCPUs (AMD EPYC).", "Together these used 17 vCPU-minutes."]}}